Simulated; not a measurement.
{"formula": "Mg5In5Ga2", "space_group": "C2/m", "property": "optical response and colour of a metal", "method": {"name": "r²SCAN", "program": "dft", "known_error": "In our tests on 21 metals, its reflectance near 633 nm missed the measured one by 4 percentage points in the median, but by 19 to 28 in copper, TiN and AuAl₂, and in an earlier test by 38 in VN."}, "notes": ["The spectrum is that of independent particles, without local fields or spin–orbit coupling. The free electrons' damping isn't calculated, but taken as 0.1 eV. The transitions between bands are smeared by 0.1 eV, and their lifetimes, which would smooth peaks and dips, are left out.", "A reflectance is a flat surface's at normal incidence, and the colour is that of its mirror reflection in daylight. They and ε are means over polarisations. The film is free-standing and has that mean ε, and the sunlight is AM1.5G. The sphere is far smaller than the wavelength, and a value for a range is a mean over photon energy.", "The lowest plasmon is taken as the first energy at which ε₁ rises through zero with an ε₂ under 2, or under 5 if that zero is sharp. The strongest peak of energy loss can lie far higher. Over 8 eV ε₁ often grazes zero, so the plasmon can be many eV wide, and another zero could have counted. Its energy hasn't been tested against measurement."], "structure": {"cell": {"a": 13.802, "b": 4.414, "c": 9.805, "beta": 117.71}, "sites": [["Mg", "2a", 0, 0, 0], ["Mg", "4i", 0.0813, 0, 0.7425], ["Mg", "4i", 0.2522, 0, 0.2667], ["In", "2d", 0, 0.5, 0.5], ["In", "4i", 0.331, 0, 0.9986], ["In", "4i", 0.4111, 0, 0.7411], ["Ga", "4i", 0.1647, 0, 0.5005]], "relaxed_in": "r²SCAN", "starting_structure": "a calculated one from the Alexandria database"}, "values": {"unscreened_plasma_energy_of_free_electrons_eV": 6.85, "least_unscreened_plasma_energy_over_polarisations_eV": 6.43, "polarisation_of_plasmon_and_onset": "none, as they are those of the mean ε", "lowest_plasmon_eV": 11.81, "interband_onset_eV": null, "reflectance_percent": {"450 nm": 87, "550 nm": 86, "633 nm": 86, "650 nm": 86}, "permittivity_at_633_nm": {"ε1": -37, "ε2": 20}, "interband_ε2": {"0.5 eV": 206, "0.75 eV": 117, "1 eV": 73, "1.25 eV": 54, "1.5 eV": 39, "2 eV": 19, "3 eV": 6.2, "5 eV": 1.2}, "plasmonic_quality_−ε1/ε2_at_633_nm": 1.8, "colour_CIELAB": {"L*": 94, "a*": 0, "b*": 0, "C*": 0}, "sunlight_absorbed_by_an_opaque_piece_percent": 13, "daylight_through_a_10_nm_film_percent": 14, "width_of_hyperbolic_range_eV": 0.0, "absorption_of_a_small_sphere_in_water_um2_per_um3": {"400 to 700 nm": 4.8, "700 to 1350 nm": 1.3}, "mean_interband_ε2_from_800_to_2500_nm": 87}, "ground_state": {"method": "r²SCAN", "program": "dft", "energy_above_hull_meV_per_atom": 62, "magnetic_order": "none"}, "notes_on_the_results": {"notes": ["The free electrons' plasma energy is 6.85 eV (7.1 at 24° from a, 7.0 along b and 6.4 at 52° from c). With the transitions between bands, the lowest plasmon lies at 11.81 eV, where the mean ε₁ rises through zero and ε₂, with the free electrons' part, is 0.08.", "The mean ε₂ of the transitions between bands is already over 1 at 0.3 eV, the lowest energy that is looked at, so no onset is given. A clear window, in which it stays under 1 just above the plasmon, is looked for only where the plasmon lies under 5 eV.", "At 633 nm, depending on the polarisation, the reflectance runs from 83 to 90%, a contrast of 7 points.", "The absorption of a small sphere of it in water has no strong, clear peak between 0.5 and 5 eV, but rises to 77 μm² per μm³ by 5 eV. The sphere's plasmon needs ε₁ near −3.5 and a small ε₂."]}, "run_times": {"this_property": ["r²SCAN single point with independent-particle optics (12 atoms, 240 k-points, 148 bands, k·p interpolation between the k-points): 64 s on 16 vCPUs (AMD EPYC)."]}}